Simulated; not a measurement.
{"formula": "CsLiSnCl4", "space_group": "P2_1/m", "property": "Bader charges", "method": {"name": "r²SCAN+rVV10, with Bader's analysis of the density", "program": "our DFT code", "known_error": "In our tests on over 100 crystals, our DFT code's and VASP's mean charges of an element differed by 0.01 e in the median, and by about 0.3 e at most, in perchlorates, where our DFT code's match a calculation with all the electrons."}, "notes": ["Sites are numbered by element in the order of the structure's list, and are given only where an element's atoms differ by 0.05 e or more.", "A Bader charge is not an oxidation state: in a salt it's usually smaller, and in an alloy it also counts how the atoms share the space.", "Our own script averages the atoms' charges, and gives any maximum of the density on a bond between two like atoms of a non-metal or metalloid to those atoms.", "The values leave out spin–orbit coupling.", "The remaining notes are on the crystal's structure and ground state.", "The gap of a halide in r²SCAN+rVV10 is typically 25 to 35% too narrow, by our tests."], "caution": "The crystal's structure or ground state is in some doubt; see the notes after the results.", "structure": {"cell": {"a": 6, "b": 7.147, "c": 10.249, "beta": 115.61}, "sites": [["Cs", "2e", 0.1826, 0.25, 0.4278], ["Li", "2e", 0.7034, 0.25, 0.802], ["Sn", "2e", 0.3452, 0.25, 1.0281], ["Cl", "2e", 0.8462, 0.25, 0.6341], ["Cl", "2e", 0.9339, 0.25, 0.0569], ["Cl", "4f", 0.55, 0.0144, 0.2329]], "relaxed_in": "r²SCAN+rVV10", "starting_structure": "a calculated one from the Alexandria database"}, "values": {"mean_charges_e": {"Cs": 0.88, "Li": 0.89, "Sn": 1.3, "Cl": -0.77}, "charges_of_unlike_sites_e": {"Cl1": -0.86, "Cl2": -0.75, "Cl3": -0.73}, "mean_basin_volumes_Å3": {"Cs": 37.7, "Li": 3.4, "Sn": 25.0, "Cl": 33.0}}, "ground_state": {"method": "r²SCAN+rVV10", "program": "our DFT code", "energy_above_hull_meV_per_atom": 45, "magnetic_order": "none"}, "notes_on_the_results": {"notes": ["The remaining notes are on the crystal's structure and ground state.", "The crystal's relaxation moved far from the starting structure."]}, "run_times": {"this_property": ["Our DFT code, r²SCAN+rVV10 single point with Bader charges (14 atoms, 96 k-points): 12 s on 16 vCPUs (Intel Xeon)."]}}